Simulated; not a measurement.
{"formula": "Ta5Si", "space_group": "Cmmm", "property": "phonon-limited electrical resistivity", "method": {"name": "Harmonic phonons and their coupling to the electrons by linear response in r²SCAN, without spin–orbit coupling, and then the Boltzmann equation, whose result our own script scales to the converged plasma energy", "program": "dft", "known_error": "In our tests it gave 0.35 to 1.6 times the measured resistivities of 37 compounds, and typically 0.85 times."}, "notes": ["The mesh of phonons stands for a supercell 12 Å wide. The electrons' smearing of 0.4 eV, with which the phonons were calculated, can hide a weak charge-density wave. For the sums over the Fermi surface, the phonons and their coupling were interpolated onto a much denser mesh.", "The resistivity that is given without an axis is the inverse of the conductivity's mean over directions, the mean free path is a mean too, and the plasma energy a root mean square.", "The mean free path isn't scaled to the converged plasma energy, and its convergence with the mesh for the Fermi surface wasn't checked. With an eighth of the points on the mesh for the Fermi surface, the resistivity comes out within 1%, and the wire's differs by under 1%. The full mesh's density of states is within 3% of the converged one. The phonons' own mesh wasn't refined. At q = (0, 1, 0), q = (0, 1, 0.5), q = (0.5, 0.5, 0) and q = (0.5, 0.5, 0.5) in the reciprocal axes of the cell that is given, where a distortion would double the primitive cell, the phonons are merely interpolated, so an instability there could be missed.", "Spin–orbit coupling is left out, which may matter with Ta.", "In our tests on 20 superconductors, λ in r²SCAN was typically 1.5 times the value inferred from experiment."], "caution": "Some of these results are doubtful; see the notes after them.", "values": {"resistivity_300K_microohm_cm": 35, "resistivity_by_axis_300K_microohm_cm": {"a": 33, "b": 52, "c": 28}, "resistivity_rise_300K_percent_per_K": 0.35, "resistivity_77K_microohm_cm": 6.2, "resistivity_of_8nm_wire_along_best_of_three_axes_300K_microohm_cm": 42, "current_weighted_mean_free_path_300K_nm": 4.9, "drude_lifetime_300K_fs": 9.7, "electronic_thermal_conductivity_by_wiedemann_franz_300K_W_per_m_K": 21, "plasma_energy_eV": 3.8, "plasma_energy_by_axis_eV": {"a": 3.9, "b": 3.2, "c": 4.2}, "root_mean_square_fermi_speed_1e6_m_per_s": 0.43, "states_of_both_spins_at_fermi_level_per_eV_per_atom": 0.51, "electron_phonon_coupling_lambda": 0.44, "transport_electron_phonon_coupling": 0.43, "phonon_energy_below_which_half_of_the_transport_coupling_lies_meV": 14, "phonon_energy_below_which_half_of_the_resistivity_at_77K_lies_meV": 13}, "structure": {"cell": {"a": 4.441, "b": 13.338, "c": 3.486}, "sites": [["Ta", "2a", 0, 0, 0], ["Ta", "4i", 0, 0.3383, 0], ["Ta", "4j", 0, 0.161, 0.5], ["Si", "2c", 0.5, 0, 0.5]], "relaxed_in": "r²SCAN", "starting_structure": "a guess, made by putting other elements into a known structure and scaling its cell"}, "ground_state": {"method": "r²SCAN", "program": "dft", "energy_above_hull_meV_per_atom": 163, "magnetic_order": "none"}, "notes_on_the_results": {"notes": ["A separate calculation in PBEsol, with spin–orbit coupling, found an imaginary harmonic phonon, of 1.0i meV. That instability is slight enough to be an error of the meshes or the functional, but it makes these values less sure.", "The density of states is averaged over much less than 0.1 eV, and a mean over that range differs from it.", "In μΩ cm, the resistivity is 1207 times the transport coupling, λ_tr, over the square of the plasma energy in eV, times 0.97 for how fully 300 K excites the phonons, and times 1.00 for the rest: the current favours the states that scatter least, and the bands change within kT of the Fermi level. The rise with temperature and the value at 77 K are by Ziman's formula, which at 77 K lay 10 to 80% above the full Boltzmann equation in our tests.", "The wire is a square one along c, the best of three directions at right angles, whose walls scatter every electron diffusely. Wires in other directions may differ: in our two tests on cubic metals, they gave up to 7% more in NiAl, and about twice as much in ReO₃."]}, "run_times": {"this_property": ["r²SCAN single point, 2 runs (6 atoms): 8 s (105 k-points) and 18 s (864 k-points) on 4 vCPUs (Intel Xeon).", "r²SCAN relaxation (6 atoms, 336 k-points, 2 steps): 14 s on 4 vCPUs (Intel Xeon).", "r²SCAN DFPT electron–phonon coupling with its ground state, Boltzmann resistivity and Eliashberg equations (6 atoms, 324 k-points, 12-point q-mesh, 6,144-point fine k- and q-mesh): 21 min on 60 vCPUs (Intel Xeon).", "Together these used 21 vCPU-hours."]}}